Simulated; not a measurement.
{"formula": "ZrBr3", "space_group": "P6_3/mcm", "property": "Raman spectrum", "method": {"name": "harmonic modes at Γ, from force constants by displacements in r²SCAN+rVV10", "program": "The DFT code, with our own scripts for the modes and their symmetries", "known_error": "In our tests on 11 magnets with a gap, ten of them with a U, half of 62 measured Raman lines were met within 1.2%, and nine in ten within 3.8%; none of those crystals had an imaginary mode at Γ."}, "notes": ["Only a few kinds of bond are examined in naming a mode's motion, so it may also stretch others.", "The magnetic order has less symmetry than the atoms, and the modes are averaged over its domains, so any splitting that it causes is left out.", "Scattering by magnons is left out.", "The remaining notes are on the crystal's structure and ground state.", "r²SCAN+rVV10 can choose the wrong magnetic order, or give one to a crystal that really has none."], "caution": "Some of these results are doubtful; see the notes after them.", "values": {"lines_allowed_by_symmetry": 4, "strongest_line_cm-1": null, "strongest_line_percent_of_area": null, "strongest_line_efficiency_1e-9_per_cm_per_sr": null, "total_efficiency_1e-9_per_cm_per_sr": null, "lines": [{"frequency_cm-1": 77, "symmetry": "E2g", "kinetic_energy_and_motion": "Br 100%"}, {"frequency_cm-1": 119, "symmetry": "E1g", "kinetic_energy_and_motion": "Br 100%"}, {"frequency_cm-1": 175, "symmetry": "E2g", "kinetic_energy_and_motion": "Br 100%; stretches Zr–Br"}, {"frequency_cm-1": 196, "symmetry": "A1g", "kinetic_energy_and_motion": "Br 100%; stretches Zr–Br"}], "optical_modes_by_where_symmetry_allows_them": {"Raman": "A1g + E1g + 2E2g", "infrared": "A2u + 2E1u", "neither Raman nor infrared": "A2g + 2B1u + B2g + B2u + 2E2u"}}, "structure": {"cell": {"a": 6.748, "c": 6.211}, "sites": [["Zr", "2b", 0, 0, 0], ["Br", "6g", 0.3267, 0, 0.25]], "relaxed_in": "r²SCAN+rVV10", "starting_structure": "a calculated one from the Materials Project"}, "ground_state": {"method": "r²SCAN+rVV10", "program": "dft", "energy_above_hull_meV_per_atom": 0, "magnetic_order": "antiferromagnetic"}, "notes_on_the_results": {"notes": ["The lines' areas aren't calculated. The DFT code gives a magnet's only in a GGA, and in PBEsol without a U this one has no gap, or almost none.", "An imaginary frequency means that in r²SCAN+rVV10 the crystal would distort along that vibration. Moving the atoms along the vibration at 125i cm⁻¹ would lower the space group to P-62m.", "An imaginary mode, B1u at 125i cm⁻¹, isn't Raman-active, and so isn't among the lines.", "Its harmonic spectrum, by frozen waves, has a mode of 130i cm⁻¹ at M, so the crystal may distort at 0 K, and all of this is for the undistorted structure.", "The remaining notes are on the crystal's structure and ground state.", "In r²SCAN+rVV10, a gap as narrow as this crystal's is often half the real one, or less."]}, "run_times": {"this_property": ["r²SCAN+rVV10 finite-difference Γ-point phonons with their ground state (16 atoms, 72 k-points, spin-polarised): 7.9 min on 16 vCPUs (AMD EPYC).", "PBEsol single point (16 atoms, 24 k-points, spin-polarised): 13 s on 4 vCPUs (Intel Xeon).", "Together these used 2.1 vCPU-hours."]}}